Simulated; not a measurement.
{"formula": "CsMoBr6", "space_group": "C2/c", "property": "relaxed structure and formation energy", "method": {"name": "r²SCAN+U+rVV10 (U = 2.7 eV on Mo)", "program": "dft", "known_error": "On oxides and halides with a U in our tests, it missed measured formation enthalpies by 0.03 eV per atom and volumes by 2% on average. Its competing phases and elements may have used any of our builds. Put on one zero, their energies agreed within 0.13 meV per atom in nine of ten, but about one magnetic run in fifty ended in another state."}, "notes": ["A learned potential took the relaxation's first steps, and DFT finished it. No distortion of lower symmetry was looked for, except any that an order of spins or orbitals brings, so the crystal may be unstable against one.", "The hull is built from a list of measured and predicted phases of these elements, in the same method. Most of those were relaxed by a learned potential and then loosely by DFT, which in a few left the potential's cell as it was.", "The energies of the metals with a U, and of O₂, F₂ and Cl₂, each have a shift that is fitted to measured formation enthalpies.", "A label such as Br1 counts that element's sites, in the structure's order.", "The formation energy is relative to bcc Cs, Mo's fitted energy and solid Br₂.", "Our list of phases has no other structure of this formula, so none was compared.", "r²SCAN+U+rVV10 can choose the wrong magnetic order, or give one to a crystal that really has none."], "caution": "Some of these results are doubtful; see the notes after them.", "values": {"formation_energy_eV_per_atom": -0.917, "energy_above_hull_meV_per_atom": 88, "band_gap_eV": 0.26, "gap_is_direct": false, "least_direct_gap_eV": 0.35, "density_g_per_cm3": 4.65, "volume_Å3_per_atom": 31.64, "magnetic_order": "ferromagnetic", "kind_of_order_is_decided_in_this_method": false, "net_moment_μB_per_formula_unit": 1.0, "dimensions_of_bonding": 3, "is_polar": false, "nearest_neighbours_Å": {"Mo–Br": 2.5, "Cs–Br": 3.68}, "neighbours": {"Cs": "12 Br at 3.68 to 3.81 Å [CsBr₁₂ anticuboctahedron]", "Mo": "6 Br (2 at 2.50 and 4 at 2.52 Å) [MoBr₆ octahedron]", "Br1": "1 Mo at 2.50 Å and 2 Cs at 3.76 and 3.81 Å", "Br2": "1 Mo at 2.52 Å and 2 Cs at 3.73 and 3.76 Å", "Br3": "1 Mo at 2.52 Å and 2 Cs at 3.68 and 3.70 Å"}, "lowest_mixture_of_other_formulas": [{"formula": "CsBr4", "space_group": "P2_1/c", "share_of_atoms": 0.417, "formation_energy_eV_per_atom": -0.894, "structure_is_by_analogy": true}, {"formula": "MoBr3", "space_group": "R-3", "share_of_atoms": 0.389, "formation_energy_eV_per_atom": -0.895, "structure_is_by_analogy": true}, {"formula": "Cs3Mo2Br9", "space_group": "P6_3/mmc", "share_of_atoms": 0.194, "formation_energy_eV_per_atom": -1.465, "structure_is_from": "the Materials Project"}], "energy_above_that_mixture_meV_per_atom": 88}, "structure": {"cell": {"a": 12.406, "b": 6.51, "c": 12.789, "beta": 101.36}, "sites": [["Cs", "4e", 0, 0.0946, 0.25], ["Mo", "4c", 0.25, 0.25, 0], ["Br", "8f", 0.0756, 0.4008, 0.897], ["Br", "8f", 0.1477, 0.0675, 0.536], ["Br", "8f", 0.2124, 0.4155, 0.1674]], "relaxed_in": "r²SCAN+U+rVV10 (U = 2.7 eV on Mo)", "before_relaxation": {"source": "a calculated one from the Alexandria database", "space_group": "C2/c", "cell": {"a": 12.817, "b": 6.889, "c": 13.311, "beta": 102.27}, "sites": [["Cs", "4e", 0, 0.1044, 0.25], ["Mo", "4c", 0.25, 0.25, 0], ["Br", "8f", 0.0765, 0.383, 0.8982], ["Br", "8f", 0.155, 0.052, 0.5376], ["Br", "8f", 0.2137, 0.4092, 0.1599]]}}, "notes_on_the_results": {"notes": ["The relaxed crystal is itself among the listed phases, one from Alexandria.", "The magnetic order is undecided, since the lowest states are too close to rank with confidence.", "The gap depends on the order: in r²SCAN+U+rVV10 and on the same k-points, another state, with opposed spins and no net moment, has a gap that is 0.12 eV wider.", "Occupations of the d shells' natural orbitals, out of 1 for each spin, with U = 2.7 eV on Mo: Mo, majority 0.99, 0.54, 0.51, 0.49, 0.46 and minority 0.46 × 2, 0.24 × 2, 0.18.", "The electrons with a U may settle in several states, and this is the lowest that a search found in this cell.", "The band gap is indirect, from the zone-boundary point k = (1, 0, 0) to Γ. Both edges of the gap belong to the majority spin. The least direct gap within one spin lies at the zone-boundary point k = (1, 0, 0). Here k is in the reciprocal axes of the conventional cell.", "The gap in r²SCAN+U+rVV10 may be too narrow, but a U on Mo or W can also open a gap in a crystal that is really a metal."]}, "run_times": {"relaxation_and_ground_state": ["The learned potential PET-MAD, first guess at the structure, which DFT may not use (16 atoms): 10 s on 4 vCPUs (AMD EPYC).", "r²SCAN+U+rVV10 single point, 22 runs (spin-polarised): from 9 s (16 atoms, 30 k-points, light settings) to 2.4 min (64 atoms, 8 k-points, light settings) on 16 vCPUs, summing to 12 min.", "r²SCAN+U+rVV10 single point, 7 runs (16 atoms, light settings): from 19 s (15 k-points, spin-polarised) to 31 s (24 k-points) on 4 vCPUs (Intel Xeon), summing to 2.6 min.", "r²SCAN+U+rVV10 search for the lowest filling of the orbitals, 2 runs (16 atoms, 9 k-points, spin-polarised, light settings): 57 s to 12 min each on 4 vCPUs (Intel Xeon).", "r²SCAN+U+rVV10 relaxation (16 atoms, 50 k-points, spin-polarised, 5 steps): 38 s on 16 vCPUs (Intel Xeon).", "r²SCAN+U+rVV10 single point with band energies, 2 runs (16 atoms, 72 k-points, spin-polarised): 24 s (bands at 78 k-points) and 26 s (bands at 10 k-points) on 16 vCPUs.", "Together these used 4.6 vCPU-hours."]}}